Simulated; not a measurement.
{"property": "how strain changes a point defect's energies", "host": "fcc Cu", "formula": "Cu", "defect": "a vacancy of Cu", "symbol": "v_Cu", "method": "Plane-wave PAW DFT, in a supercell of 108 sites with 6×6×6 k-points, Methfessel–Paxton smearing of 0.2 eV and the defect's own symmetry, at 0 K and without vibrations, dispersion or spin–orbit coupling. It started on that site and was rattled and relaxed, and no other site was searched. PBEsol relaxed the atoms to 0.005 eV/Å without strain, and to 0.01 at each strain of the series. r²SCAN and RPBE each moved the atoms again, without strain. Each method has its own lattice and elastic constants, and its cutoff's middle is 390 eV in PBEsol, 450 eV in r²SCAN and 390 eV in RPBE. Each relaxed cell was searched for lower electronic states of that symmetry. A strained one starts from the unstrained structure and magnetic order, so another form may come lower under strain. Dipoles come from the stress less the perfect supercell's, averaged over the defect's own symmetry.", "known_error": "On about 4×4×4 k-points the main method (PBEsol, or RPBE in Fe, Co and Ni) missed 63 measured volumes of solutes and vacancies in elemental metals by just over 25% of their mean size on average, with every clear sign right, which narrowly fails a mark that was set beforehand. It was worst in iron and for both vacancies that were checked, whose contractions came out about twice the measured ones. No compound was checked. The series' departures from straight lines depend on the k-mesh, and are unsure.", "definitions": "Strain and stress are positive in tension. The conventional cell's a lies along x and its b in the plane of x and y, and tensors are listed as xx, yy, zz, yz, xz and xy. The elastic dipole is minus the formation energy's slope in the strain, with the atoms' chemical potentials fixed. The relaxation volume is that energy's slope in the pressure, where 1 Å³ is 6.24 meV/GPa. It's the crystal's change of volume at a fixed number of sites. An atom's listed neighbours are only its nearest, and may leave out bonds that are over about a tenth longer. So these volumes and the series leave out the new site that a vacancy's atom may take elsewhere, which its formation volume and enthalpy would include. Under biaxial strain the crystal is a film on the named plane with a free face, and under uniaxial stress a bar along the named direction with free sides, both by linear elasticity.", "notes": [], "host_crystal": {"space_group": "Fm-3m", "a_b_c_Å": {"PBEsol": [3.563, 3.563, 3.563], "r²SCAN": [3.576, 3.576, 3.576], "RPBE": [3.673, 3.673, 3.673]}, "volume_per_atom_Å3": {"PBEsol": 11.31, "r²SCAN": 11.43, "RPBE": 12.39}, "bulk_modulus_GPa": {"PBEsol": 168, "r²SCAN": 163, "RPBE": 124}, "elastic_constants_in_PBEsol_GPa": {"C11": 210, "C12": 148, "C44": 93}}, "structure_in_PBEsol": {"point_group_within_0.04_Å": "m-3m", "in_words": "A site of Cu, which in the perfect crystal has 12 neighbours at a mean 2.52 Å, is empty, with 12 Cu at 2.49 Å from its middle.", "nearest_atoms_Å": ["Cu 1.76 1.76 0.00", "Cu 1.76 0.00 1.76", "Cu 1.76 0.00 -1.76", "Cu -1.76 1.76 0.00", "Cu -1.76 -1.76 0.00", "Cu 0.00 -1.76 -1.76", "Cu -1.76 0.00 1.76", "Cu 0.00 1.76 1.76", "Cu 0.00 -1.76 1.76", "Cu 1.76 -1.76 0.00", "Cu -1.76 0.00 -1.76", "Cu 0.00 1.76 -1.76"]}, "elastic_dipole_eV": {"PBEsol": [-4.1, -4.1, -4.1, 0.0, 0.0, 0.0], "r²SCAN": [-3.9, -3.9, -3.9, 0.0, 0.0, 0.0], "RPBE": [-3.0, -3.0, -3.0, 0.0, 0.0, 0.0]}, "relaxation_volume_Å3": {"PBEsol": -3.9, "r²SCAN": -3.9, "RPBE": -3.9}, "slopes_of_the_formation_energy": {"meV_per_%_of_biaxial_strain": {"(1 1 1)": {"PBEsol": 52, "r²SCAN": 50, "RPBE": 40}}, "meV_per_%_of_strain_under_uniaxial_stress": {"[1 0 0]": {"PBEsol": 7, "r²SCAN": 7, "RPBE": 6}}}, "agreement_of_the_methods": "Each of the defect's volumes and slopes has 3 methods. Of the 2 that aren't close to zero, they agree on every sign, and their range is a median 13% of the largest size.", "series_in_PBEsol": {"hydrostatic_pressure": {"volume_change_%": [-1.5, 0.0, 1.5], "pressure_GPa": [2.62, 0.0, -2.42], "defect": {"change_in_formation_energy_meV": [-65, 0, 58], "mean_distance_from_an_empty_site_of_Cu_to_its_neighbours_Å": [2.472, 2.488, 2.505]}}, "biaxial_strain_on_(1 1 1)": {"strain_%": [-2.0, -1.0, 0.0, 1.0, 2.0], "stress_GPa": [-7.39, -3.45, 0.0, 3.0, 5.59], "volume_change_per_unit_strain": 1.28, "defect": {"change_in_formation_energy_meV": [-130, -58, 0, 47, 82], "mean_distance_from_an_empty_site_of_Cu_to_its_neighbours_Å": [2.462, 2.475, 2.488, 2.502, 2.515]}}, "uniaxial_stress_along_[1 0 0]": {"strain_%": [-1.0, 0.0, 1.0], "stress_GPa": [-0.84, 0.0, 0.92], "volume_change_per_unit_strain": 0.17, "defect": {"change_in_formation_energy_meV": [-8, 0, 6], "mean_distance_from_an_empty_site_of_Cu_to_its_neighbours_Å": [2.487, 2.488, 2.49]}}}, "run_times": ["PBEsol relaxation, in the DFT code (107 atoms): 55 s on 16 vCPUs (AMD EPYC).", "PBEsol relaxation and search for lower states of the perfect supercell, in the DFT code (108 atoms): 97 s on 16 vCPUs (AMD EPYC).", "PBEsol relaxation and search for lower states, in the DFT code (107 atoms): 157 s on 16 vCPUs (AMD EPYC).", "PBEsol relaxations and searches for lower states under strain of the perfect supercell, in the DFT code, 3 runs (108 atoms): 188 to 778 s each on 16 vCPUs (AMD EPYC).", "PBEsol relaxations and searches for lower states under strain, in the DFT code, 3 runs (107 atoms): 305 to 899 s each on 16 vCPUs (AMD EPYC).", "r²SCAN relaxation and search for lower states of the perfect supercell, in the DFT code (108 atoms): 186 s on 16 vCPUs (AMD EPYC).", "r²SCAN relaxation and search for lower states, in the DFT code (107 atoms): 234 s on 16 vCPUs (AMD EPYC).", "RPBE relaxation and search for lower states of the perfect supercell, in the DFT code (108 atoms): 114 s on 16 vCPUs (AMD EPYC).", "RPBE relaxation and search for lower states, in the DFT code (107 atoms): 226 s on 16 vCPUs (AMD EPYC)."]}